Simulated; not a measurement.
{"reaction": "Ir(C5Me5)(cod) → Ir(cod) + C5Me5", "what": "Loss of C5Me5 from (1,5-cyclooctadiene)(pentamethylcyclopentadienyl)iridium as a radical, in the gas", "ligands": {"C5Me5": "pentamethylcyclopentadienyl", "cod": "1,5-cyclooctadiene"}, "about": "Each species is calculated as one uncharged molecule in vacuum, in its lowest form found, whatever its form in a real solid, liquid or vapour. Molecules are chosen to fill series, and some have never been made.", "series": ["Loss of X from Ir(cod)X as a radical, in the gas"], "method": {"program": "The DFT code, in Gaussian basis sets, with all electrons and scalar relativity (X2C).", "structures": "Shapes, conformers and spins were searched with the learned potential OrbMol-v2. The lowest few of each spin were then relaxed in PBE0-D3(BJ), which also gave the harmonic vibrations. That used x2c-TZVPPall on C and H, and the energies' basis on other atoms.", "energies": "Single points on those structures, each with a search for lower electronic states, in x2c-TZVPPall (quadruple zeta from K on) with added diffuse functions, and with no counterpoise correction. Open shells are unrestricted, and so is a singlet where that lowers it. Each species has the spin that is lowest in ωB97M-V, which is the main method. ωB97M(2) is a double hybrid. Its second-order term can fail badly for a partly filled d shell, above all in the first row.", "thermal_terms": "An ideal gas at 1 bar, of rigid rotors with PBE0-D3(BJ)'s unscaled harmonic vibrations. The entropy of modes under about 100 cm⁻¹ is damped by Grimme's formula. Only one conformer counts, so entropies and free energies of floppy molecules are rough. All the methods share these terms, and the spin–orbit shift.", "charges_and_bond_orders": "Intrinsic charges and spin populations come from the DFT code's own form of intrinsic atomic orbitals, and bond orders are Wiberg–Mayer indices in similar orbitals.", "spin_orbit_coupling": "Its shift is that of self-consistent two-component PBE0, in a triple-zeta basis with spin–orbit core potentials on heavy atoms. A light degenerate radical has its first-order lowering instead, and a free F, Cl or Br atom has its hydride's shift plus that lowering (an atom's from the DFT code's built-in PBE atom)."}, "check_against_measurements": "This reaction counts as unchecked, as the check had too few cases like it. On 30 measured transition metals' bond enthalpies (nearly all to F, Cl or methyl, and none of them to Zr or Hf), ωB97M-V is off by a mean of 18 kJ/mol (4.8%), and passes the marks that were set beforehand.", "check_of_the_search": "Of 139 random reactions that were searched again, with 2.5 times the effort and other random starts, 0 of 263 species and 2 of 32 saddles came out over 4 kJ/mol lower. The largest fall in a barrier was 41 kJ/mol (13%). The reaction enthalpies moved by a mean of 0.1 kJ/mol (0.04%). That leaves out 1 whose repeat hadn't ended.", "doubts": ["Some of these results are doubtful; see the notes after them."], "products_less_reactants": {"enthalpy_at_298_K_kJ_per_mol": {"ωB97M-V": 485.6, "PBE0-D3(BJ)": 464.5, "r²SCAN-D4": 444.6, "ωB97M(2)": 524.8}, "agreement": "The 4 values agree on its sign. They span 80 kJ/mol, or 17% of ωB97M-V's.", "its_parts_kJ_per_mol": {"ωB97M-V electronic energy": 507.6, "spin–orbit shift": -5.1, "PBE0-D3(BJ) zero-point energy": -20.3, "heating to 298 K": 3.4}, "PBE0-D3(BJ)_entropy_at_298_K_J_per_mol_K": 216, "ωB97M-V_Gibbs_energy_at_1_bar_kJ_per_mol": {"298 K": 421, "500 K": 377, "700 K": 334}, "D3(BJ)_dispersion's_part_of_PBE0's_value_kJ_per_mol": 41.5}, "the_broken_bond_in_PBE0-D3(BJ)": {"ligand": "C5Me5", "binds": "by 5 of its 5 possible donor atoms", "distances_Å": {"Ir–C": [2.184, 2.222, 2.232, 2.253, 2.261]}, "sum_of_those_bonds'_orders": 1.21, "ligand's_intrinsic_charge_e": -0.3, "ligand's_Bader_charge_e": -0.17, "electronic_energy_to_part_the_unrelaxed_fragments_kJ_per_mol": 529, "their_relaxation_afterwards_kJ_per_mol": {"the rest": -19, "the ligand": -22}}, "ceilings_on_the_rate": {"method": "A rough ceiling, as no path was searched: the equilibrium constant, times the rate at which the two products would rejoin if every collision of hard spheres 5 Å across did so, and at most kT/h. A barrier to rejoining, a change of spin or the need to line up makes the real rate lower, perhaps by powers of ten. It's the forward rate alone, in the high-pressure limit, so a small molecule at a reactor's pressure can be far slower, and a surface far faster. The rates aren't checked against measurements, and an error of 10 kJ/mol changes one 8-fold at 300 °C. The methods share their entropies, whose error can be tenfold too, and isn't in the spread.", "200 °C": {"log10_of_the_rate_per_s": {"ωB97M-V": -32.7, "PBE0-D3(BJ)": -30.4, "r²SCAN-D4": -28.2, "ωB97M(2)": -37.0}, "spread_across_methods_in_powers_of_ten": 8.9, "in_ωB97M-V": {"set_by": "the products' parting", "ΔH_kJ_per_mol": 485, "log10_of_the_prefactor_of_exp(−ΔH/RT)_per_s": 20.9}}, "300 °C": {"log10_of_the_rate_per_s": {"ωB97M-V": -23.4, "PBE0-D3(BJ)": -21.4, "r²SCAN-D4": -19.6, "ωB97M(2)": -26.9}, "spread_across_methods_in_powers_of_ten": 7.3, "in_ωB97M-V": {"set_by": "the products' parting", "ΔH_kJ_per_mol": 485, "log10_of_the_prefactor_of_exp(−ΔH/RT)_per_s": 20.8}}, "400 °C": {"log10_of_the_rate_per_s": {"ωB97M-V": -16.8, "PBE0-D3(BJ)": -15.2, "r²SCAN-D4": -13.6, "ωB97M(2)": -19.9}, "spread_across_methods_in_powers_of_ten": 6.2, "in_ωB97M-V": {"set_by": "the products' parting", "ΔH_kJ_per_mol": 484, "log10_of_the_prefactor_of_exp(−ΔH/RT)_per_s": 20.7}}}, "species": [{"species": "Ir(C5Me5)(cod)", "name": "(1,5-cyclooctadiene)(pentamethylcyclopentadienyl)iridium", "formula": "C18H27Ir", "spin": "singlet", "spins_tried": ["singlet", "triplet"], "starts_relaxed": {"by the learned potential": 54, "by DFT, until clearly higher": 2}, "in_PBE0-D3(BJ)": {"bonds_to_the_centre": [{"ligand": "C5Me5", "count": 1, "binds": "by 5 of its 5 possible donor atoms", "distances_Å": {"Ir–C": [2.184, 2.222, 2.232, 2.253, 2.261]}, "sum_of_those_bonds'_orders": 1.21, "ligand's_intrinsic_charge_e": -0.3}, {"ligand": "cod", "count": 1, "binds": "by 4 of its 4 possible donor atoms", "distances_Å": {"Ir–C": [2.091, 2.1, 2.1, 2.106]}, "sum_of_those_bonds'_orders": 2.23, "ligand's_intrinsic_charge_e": -0.53}], "angles_degrees": {"C5Me5–Ir–cod": [179]}, "centre's_charge_e": {"intrinsic": 0.83, "Bader": 0.56}, "dipole_moment_D": 2.15, "highest_filled_level_eV": -5.2, "orbital_gap_eV": 4.89, "zero_point_energy_kJ_per_mol": 1065.6, "entropy_at_298_K_J_per_mol_K": 607, "strongest_harmonic_infrared_bands_[cm⁻¹,km/mol]": [[3004, 154], [3036, 112], [3043, 110], [3058, 121], [3125, 106]], "atoms_Å": "Ir 0.000 0.000 0.000; C -2.719 -0.710 -1.790; C -1.410 -0.005 -1.731; C -0.152 -0.528 -2.153; C 0.093 -1.861 -2.770; C 0.829 0.509 -1.955; C 2.264 0.437 -2.348; C 0.155 1.689 -1.482; C 0.783 3.021 -1.265; C -1.219 1.364 -1.329; C -2.298 2.291 -0.893; H -3.238 -0.499 -2.730; H -2.591 -1.790 -1.717; H -3.377 -0.401 -0.977; H -0.627 -2.599 -2.418; H 0.016 -1.812 -3.862; H 1.088 -2.233 -2.527; H 2.409 0.799 -3.370; H 2.637 -0.586 -2.305; H 2.888 1.044 -1.692; H 1.806 2.922 -0.902; H 0.229 3.607 -0.531; H 0.818 3.597 -2.195; H -2.756 2.787 -1.755; H -3.090 1.762 -0.363; H -1.914 3.065 -0.228; C -0.303 0.815 2.914; C 1.181 0.474 2.808; C 1.582 0.229 1.361; C 1.605 -1.087 0.785; C 1.195 -2.336 1.530; C -0.178 -2.176 2.178; C -1.030 -1.175 1.412; C -1.095 0.210 1.779; H -0.716 0.516 3.888; H -0.424 1.900 2.853; H 1.780 1.290 3.218; H 1.425 -0.404 3.412; H 2.329 0.923 0.982; H 2.375 -1.266 0.037; H 1.956 -2.625 2.268; H 1.152 -3.150 0.801; H -0.085 -1.859 3.219; H -0.691 -3.140 2.208; H -1.935 -1.595 0.981; H -2.048 0.707 1.603"}}, {"species": "Ir(cod)", "name": "(1,5-cyclooctadiene)iridium", "formula": "C8H12Ir", "spin": "doublet", "⟨S²⟩_in_ωB97M-V": 0.758, "spins_tried": ["doublet", "quartet"], "starts_relaxed": {"by the learned potential": 46, "by DFT, until clearly higher": 2}, "in_PBE0-D3(BJ)": {"bonds_to_the_centre": [{"ligand": "cod", "count": 1, "binds": "by 4 of its 4 possible donor atoms", "distances_Å": {"Ir–C": [2.071, 2.071, 2.076, 2.076]}, "sum_of_those_bonds'_orders": 2.64, "ligand's_intrinsic_charge_e": -0.36}], "centre's_charge_e": {"intrinsic": 0.36, "Bader": 0.21}, "centre's_intrinsic_spin_population": 0.77, "dipole_moment_D": 0.17, "highest_filled_level_eV": -4.31, "orbital_gap_eV": 2.79, "zero_point_energy_kJ_per_mol": 474.8, "entropy_at_298_K_J_per_mol_K": 383, "strongest_harmonic_infrared_bands_[cm⁻¹,km/mol]": [[387, 34], [3019, 80], [3063, 71], [3108, 66], [3117, 54]], "atoms_Å": "Ir 0.000 0.000 0.000; C 2.768 0.505 0.814; C 1.932 1.067 1.983; C 0.456 0.720 1.887; C -0.498 1.578 1.253; C -0.142 2.872 0.560; C 1.035 2.747 -0.432; C 1.162 1.361 -1.040; C 1.993 0.344 -0.472; H 3.146 -0.483 1.089; H 3.653 1.137 0.660; H 2.336 0.684 2.922; H 2.038 2.153 2.032; H 0.074 0.077 2.680; H -1.521 1.530 1.624; H 0.078 3.660 1.291; H -1.031 3.201 0.017; H 1.973 3.004 0.065; H 0.905 3.484 -1.226; H 1.001 1.306 -2.117; H 2.407 -0.391 -1.161"}}, {"species": "C5Me5", "name": "pentamethylcyclopentadienyl radical", "formula": "C10H15", "smiles": "C[C]1C(C)=C(C)C(C)=C1C", "spin": "doublet", "⟨S²⟩_in_ωB97M-V": 0.767}], "notes_on_the_results": {"doubts": ["The reaction energy by ωB97M(2) lies 39 kJ/mol outside the range of ωB97M-V, PBE0-D3(BJ) and r²SCAN-D4. Either side may be wrong, as where one determinant describes a species badly."]}, "run_times": ["search over shapes, conformers and spins, with the learned potential OrbMol-v2, 3 runs (21 to 46 atoms): 55 to 715 s each on 4 vCPUs (AMD EPYC).", "PBE0-D3(BJ) relaxations and vibrations, in the DFT code (46 atoms): 801 s on 32 vCPUs (AMD EPYC).", "single points in four functionals, with PBE0's charges and bond orders, in the DFT code (46 atoms): 454 s on 32 vCPUs (AMD EPYC).", "PBE0-D3(BJ) relaxations and vibrations, in the DFT code, 2 runs (21 to 25 atoms): 180 to 680 s each on 8 vCPUs (AMD EPYC).", "single points in four functionals, with PBE0's charges and bond orders, in the DFT code, 2 runs (21 to 25 atoms): 133 to 420 s each on 8 vCPUs (AMD EPYC).", "PBE0 single points without and with spin–orbit coupling, in the DFT code (46 atoms): 65 s on 16 vCPUs (AMD EPYC).", "PBE0 single points without and with spin–orbit coupling, in the DFT code, 2 runs (21 to 25 atoms): 63 to 120 s each on 8 vCPUs (AMD EPYC).", "PBE0-D3(BJ) single points of the two unrelaxed fragments, in the DFT code (21 atoms): 29 s on 16 vCPUs (AMD EPYC)."]}